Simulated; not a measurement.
{"material": "amorphous Hf₀.₉Al₀.₁O₁.₉₅ on Ge", "family": "amorphous insulators on silicon, germanium and other cubic channels", "design": {"channel": "Ge", "host": "Hf", "guest": "Al", "share": 0.1, "nitrogen": 0}, "what": "one periodic stack of amorphous Hf₀.₉Al₀.₁O₁.₉₅ and Ge(001), with two interfaces", "formula": "Al4Hf38Ge88O98", "method": "A stack is periodic, with two abrupt interfaces on Ge(001), and has no native oxide, interlayer, hydrogen or fixed charge. The insulator has just enough extra anions to take the electrons of the faces' cut bonds. The insulator was melted and quenched between the faces by the learned potential PET-MAD, with every mass set to 25 u, under restraints that keep the channel whole, its back bonds free of anions, the anions apart and the film unpolarised. Then r²SCAN relaxed it for up to about eight steps at one k-point, with the channel's inner planes held, and lined up the two sides by the potentials at their atoms. The insulator's edges are medians over 6 cells of the glass alone, which PET-MAD quenched and r²SCAN relaxed. They are from PBE0 with 1/ε∞ of exact exchange, in one snapshot of PET-MAD's zero-point and 300 K vibrations. The channel's edges are HSE06's at r²SCAN's lattice, with the valence edge raised as spin–orbit coupling raises r²SCAN's. The code is our DFT code, but for the channel's lattice and spin–orbit shift and the glass's ε∞, which are VASP's.", "check_against_measurements": {"summary": "This method failed its check, against internal photoemission from one group on 12 channels and photoemission from seven groups on silicon. Between channels, a change in the insulator's conduction edge over the channel's valence edge was 0.68 eV off (root mean square), where 0.5 was allowed and predicting no change gives 0.70. A change of insulator was 0.69 eV off for electrons, against 0.64, and 0.87 for holes, against 0.92. Without silica, both were about twice as far off as predicting no change. Against internal photoemission, the conduction edges of insulators other than silica lay 0.5 eV too low on silicon, on average, and 0.5 eV too high on germanium. Barriers for holes were 0.7 eV too high on average, and Al₂O₃'s and HfO₂'s on silicon 0.9 to 2.3 eV too high. Nine of the alloy channels weren't compared, SiGe among them. The channel's gap, which the barrier for electrons subtracts, is unchecked, as are the density, the permittivity and the bonds.", "properties": {}}, "caveats": ["The potential feels no long-range field, and it sets where the ions near the interface end up, and so the interface's dipole. Melting eight pairs again in r²SCAN moved their mean barriers by up to 0.7 eV, and the standard errors leave that out.", "A stack has a gap if r²SCAN gives it over 0.3 eV at its one k-point. The others are averaged in, and the mean is unsound if they are the majority.", "By our own rule, a cell is partly crystallised if its cations' strongest Bragg peak is over half a perfect crystal's. Glassy ones have 0.15 to 0.4 of it, and some lie between.", "The hybrid's gaps of these glasses can miss those of real films by about 2 eV either way. Silica's is 9.9 eV against a measured 8.9 (Afanas'ev and Stesmans, 2000)."], "against_photoemission": "This very pair wasn't compared. In the check's HfO₂ on Ge, the insulator's conduction edge over the channel's valence edge is 0.52 eV above one group's measured value, and the barrier for holes is within 0.1 eV of what follows from that group's gap of the insulator. This design may miss by another amount.", "this_stack": {"electron_barrier_ev": 2.844, "hole_barrier_ev": 2.605, "r2scan_gap_at_one_k_point_ev": 0.752}, "mean_of_all_stacks": {"electron_barrier_ev": 2.738, "hole_barrier_ev": 2.711, "percent_with_a_gap": 80.0}, "partly_crystallised": false, "strongest_bragg_peak_of_the_cations": 0.253, "mean_atom_of_the_channel_faces": {"bonds_to_insulator_anions": 2.0, "bonds_to_insulator_cations": 0.0, "bonds_along_the_face": 0.0, "share_with_under_four_bonds": 0.0}, "largest_force_left_ev_angstrom": 0.079, "quench_ps": 14.1, "structure_from_learned_potential": {"lattice_angstrom": [[11.361, 0.0, 0.0], [0.0, 11.361, 0.0], [0.0, 0.0, 31.641]], "sites_fractional": [["Ge", 0.0145, 0.0327, 0.446], ["Ge", 0.2318, 0.2263, 0.4433], ["Ge", 0.0155, 0.5225, 0.4556], ["Ge", 0.2242, 0.7596, 0.446], ["Ge", 0.5064, 0.0191, 0.4559], ["Ge", 0.7047, 0.2416, 0.4586], ["Ge", 0.516, 0.5138, 0.4489], ["Ge", 0.7168, 0.7393, 0.451], ["Ge", 0.1203, 0.3803, 0.4067], ["Ge", 0.3757, 0.1173, 0.4031], ["Ge", 0.1141, 0.8891, 0.3994], ["Ge", 0.3708, 0.6313, 0.4079], ["Ge", 0.619, 0.3728, 0.4038], ["Ge", 0.8587, 0.14, 0.4101], ["Ge", 0.6159, 0.8831, 0.4068], ["Ge", 0.8682, 0.6278, 0.4095], ["Ge", 0.9938, 0.2533, 0.362], ["Ge", 0.252, 0.9996, 0.3572], ["Ge", 0.9938, 0.7469, 0.3605], ["Ge", 0.2498, 0.5019, 0.3614], ["Ge", 0.4967, 0.2476, 0.3593], ["Ge", 0.749, 0.0026, 0.3622], ["Ge", 0.4977, 0.7526, 0.3611], ["Ge", 0.7516, 0.4992, 0.3614], ["Ge", 0.125, 0.125, 0.3142], ["Ge", 0.375, 0.375, 0.3142], ["Ge", 0.125, 0.625, 0.3142], ["Ge", 0.375, 0.875, 0.3142], ["Ge", 0.625, 0.125, 0.3142], ["Ge", 0.875, 0.375, 0.3142], ["Ge", 0.625, 0.625, 0.3142], ["Ge", 0.875, 0.875, 0.3142], ["Ge", 0.0, 0.0, 0.2693], ["Ge", 0.25, 0.25, 0.2693], ["Ge", 0.0, 0.5, 0.2693], ["Ge", 0.25, 0.75, 0.2693], ["Ge", 0.5, 0.0, 0.2693], ["Ge", 0.75, 0.25, 0.2693], ["Ge", 0.5, 0.5, 0.2693], ["Ge", 0.75, 0.75, 0.2693], ["Ge", 0.125, 0.375, 0.2244], ["Ge", 0.375, 0.125, 0.2244], ["Ge", 0.125, 0.875, 0.2244], ["Ge", 0.375, 0.625, 0.2244], ["Ge", 0.625, 0.375, 0.2244], ["Ge", 0.875, 0.125, 0.2244], ["Ge", 0.625, 0.875, 0.2244], ["Ge", 0.875, 0.625, 0.2244], ["Ge", 0.0, 0.25, 0.1795], ["Ge", 0.25, 0.0, 0.1795], ["Ge", 0.0, 0.75, 0.1795], ["Ge", 0.25, 0.5, 0.1795], ["Ge", 0.5, 0.25, 0.1795], ["Ge", 0.75, 0.0, 0.1795], ["Ge", 0.5, 0.75, 0.1795], ["Ge", 0.75, 0.5, 0.1795], ["Ge", 0.125, 0.125, 0.1346], ["Ge", 0.375, 0.375, 0.1346], ["Ge", 0.125, 0.625, 0.1346], ["Ge", 0.375, 0.875, 0.1346], ["Ge", 0.625, 0.125, 0.1346], ["Ge", 0.875, 0.375, 0.1346], ["Ge", 0.625, 0.625, 0.1346], ["Ge", 0.875, 0.875, 0.1346], ["Ge", 0.0, 0.9975, 0.0899], ["Ge", 0.2536, 0.2523, 0.0884], ["Ge", 0.0047, 0.4909, 0.0881], ["Ge", 0.2525, 0.7518, 0.092], ["Ge", 0.5086, 0.9967, 0.0861], ["Ge", 0.7615, 0.2424, 0.0905], ["Ge", 0.5025, 0.4963, 0.0903], ["Ge", 0.7512, 0.7529, 0.088], ["Ge", 0.1343, 0.3716, 0.039], ["Ge", 0.3954, 0.1432, 0.0449], ["Ge", 0.1346, 0.8798, 0.0479], ["Ge", 0.3796, 0.6315, 0.0487], ["Ge", 0.6406, 0.373, 0.05], ["Ge", 0.8839, 0.1196, 0.042], ["Ge", 0.6418, 0.8789, 0.0361], ["Ge", 0.8796, 0.6228, 0.0474], ["Ge", 0.0434, 0.2058, 0.9968], ["Ge", 0.2666, 0.011, 0.0084], ["Ge", 0.0274, 0.7312, 0.0077], ["Ge", 0.2482, 0.5271, 0.0007], ["Ge", 0.5406, 0.2538, 0.998], ["Ge", 0.7457, 0.0354, 0.9887], ["Ge", 0.5263, 0.7186, 0.9999], ["Ge", 0.7441, 0.5062, 0.0033], ["O", 0.6018, 0.0736, 0.8134], ["O", 0.288, 0.0112, 0.8906], ["O", 0.8429, 0.5849, 0.7296], ["O", 0.5253, 0.346, 0.9538], ["O", 0.2866, 0.5351, 0.5146], ["O", 0.8213, 0.0425, 0.7501], ["O", 0.6078, 0.5824, 0.9872], ["Hf", 0.0821, 0.9033, 0.5365], ["O", 0.4673, 0.6744, 0.8269], ["O", 0.5521, 0.4947, 0.6852], ["O", 0.0912, 0.5003, 0.7476], ["O", 0.2926, 0.7699, 0.8857], ["Al", 0.6626, 0.7432, 0.5472], ["O", 0.0091, 0.7357, 0.5496], ["O", 0.5162, 0.7819, 0.5558], ["O", 0.1915, 0.3354, 0.6657], ["Hf", 0.9315, 0.5152, 0.7796], ["O", 0.477, 0.3781, 0.5716], ["O", 0.4813, 0.7178, 0.9454], ["O", 0.7994, 0.5929, 0.6466], ["O", 0.7704, 0.7783, 0.585], ["Hf", 0.3114, 0.9122, 0.6684], ["Hf", 0.3413, 0.3831, 0.5307], ["Hf", 0.8074, 0.425, 0.646], ["O", 0.716, 0.4073, 0.8364], ["O", 0.3797, 0.9421, 0.8012], ["Hf", 0.5925, 0.5362, 0.8286], ["O", 0.3194, 0.2694, 0.486], ["Hf", 0.5878, 0.3861, 0.7386], ["O", 0.2331, 0.7356, 0.8073], ["Hf", 0.0811, 0.3405, 0.7169], ["O", 0.0073, 0.2065, 0.9433], ["O", 0.093, 0.9887, 0.7344], ["O", 0.1235, 0.1318, 0.4658], ["O", 0.7294, 0.3197, 0.5067], ["O", 0.6229, 0.6182, 0.4642], ["O", 0.6461, 0.5395, 0.8936], ["Hf", 0.0997, 0.3979, 0.8689], ["Hf", 0.2402, 0.0318, 0.7648], ["Hf", 0.4027, 0.8638, 0.9197], ["O", 0.7902, 0.4451, 0.9568], ["Al", 0.8909, 0.6792, 0.6854], ["Hf", 0.1487, 0.6289, 0.5307], ["Hf", 0.8745, 0.6498, 0.5853], ["O", 0.0294, 0.9534, 0.5911], ["O", 0.2211, 0.3066, 0.5709], ["O", 0.0223, 0.7489, 0.7163], ["O", 0.8164, 0.1145, 0.835], ["Al", 0.0363, 0.1013, 0.6559], ["O", 0.9497, 0.4435, 0.8388], ["Hf", 0.3694, 0.3235, 0.8378], ["Hf", 0.8985, 0.1198, 0.8926], ["O", 0.0199, 0.507, 0.511], ["Hf", 0.0291, 0.6364, 0.9184], ["O", 0.3761, 0.5241, 0.6353], ["O", 0.3625, 0.9723, 0.6079], ["O", 0.1959, 0.0748, 0.6551], ["O", 0.2368, 0.4455, 0.8249], ["O", 0.054, 0.0062, 0.894], ["Hf", 0.3744, 0.8768, 0.5519], ["Hf", 0.5041, 0.5061, 0.9315], ["Al", 0.0255, 0.86, 0.634], ["O", 0.4949, 0.3928, 0.797], ["O", 0.9975, 0.4556, 0.9179], ["O", 0.5357, 0.7366, 0.7241], ["O", 0.9738, 0.1927, 0.6953], ["O", 0.8514, 0.8302, 0.7797], ["Hf", 0.316, 0.2071, 0.6885], ["O", 0.689, 0.263, 0.772], ["Hf", 0.1651, 0.6767, 0.7477], ["O", 0.7339, 0.7944, 0.5012], ["O", 0.937, 0.3338, 0.7594], ["O", 0.2525, 0.2897, 0.8896], ["Hf", 0.6801, 0.2346, 0.8381], ["O", 0.342, 0.5087, 0.9583], ["Hf", 0.2429, 0.656, 0.6285], ["O", 0.6592, 0.3826, 0.6113], ["O", 0.2229, 0.8048, 0.5011], ["Hf", 0.0779, 0.3776, 0.612], ["Hf", 0.1639, 0.889, 0.8609], ["Hf", 0.7423, 0.9626, 0.8056], ["O", 0.6168, 0.8384, 0.7873], ["O", 0.8148, 0.0361, 0.94], ["O", 0.6229, 0.5458, 0.7628], ["O", 0.4322, 0.4867, 0.8719], ["O", 0.2271, 0.6167, 0.6898], ["O", 0.1715, 0.825, 0.6478], ["Hf", 0.4248, 0.6208, 0.6953], ["Hf", 0.708, 0.7133, 0.7511], ["O", 0.3613, 0.0474, 0.7108], ["Hf", 0.8292, 0.2165, 0.7349], ["O", 0.1394, 0.9826, 0.8125], ["O", 0.0603, 0.1945, 0.6104], ["O", 0.958, 0.9678, 0.6663], ["O", 0.7354, 0.3265, 0.6964], ["Hf", 0.6398, 0.4241, 0.5454], ["O", 0.3787, 0.2249, 0.6279], ["O", 0.2012, 0.2151, 0.7387], ["O", 0.8097, 0.8896, 0.8568], ["O", 0.9809, 0.4105, 0.6678], ["O", 0.5172, 0.9504, 0.8881], ["O", 0.6215, 0.1289, 0.9815], ["O", 0.2864, 0.8398, 0.7328], ["O", 0.349, 0.9184, 0.9759], ["O", 0.7895, 0.2655, 0.8926], ["O", 0.5105, 0.2266, 0.8637], ["Hf", 0.4821, 0.3837, 0.6365], ["O", 0.2217, 0.0163, 0.5468], ["O", 0.9677, 0.7636, 0.9591], ["O", 0.7973, 0.7958, 0.7026], ["O", 0.606, 0.129, 0.4758], ["O", 0.4591, 0.3035, 0.7018], ["O", 0.9107, 0.437, 0.5934], ["O", 0.0422, 0.7679, 0.8736], ["O", 0.4361, 0.9621, 0.5001], ["Hf", 0.9399, 0.9093, 0.7281], ["O", 0.1168, 0.6486, 0.462], ["Hf", 0.4507, 0.0562, 0.8434], ["O", 0.1296, 0.6232, 0.9819], ["Hf", 0.2981, 0.6117, 0.8462], ["Hf", 0.2385, 0.1328, 0.5941], ["O", 0.5068, 0.4446, 0.4996], ["O", 0.0123, 0.6613, 0.7971], ["O", 0.7078, 0.5829, 0.5526], ["Hf", 0.8883, 0.7427, 0.8387], ["Hf", 0.1636, 0.1422, 0.9078], ["O", 0.9764, 0.9613, 0.4931], ["O", 0.8714, 0.6283, 0.8896], ["O", 0.1723, 0.5659, 0.8884], ["O", 0.3541, 0.6203, 0.7539], ["O", 0.1767, 0.1123, 0.9768], ["O", 0.3284, 0.1668, 0.8119], ["O", 0.0437, 0.2238, 0.8685], ["O", 0.2538, 0.7461, 0.5724], ["Hf", 0.4305, 0.7833, 0.776], ["O", 0.7623, 0.6336, 0.8123], ["Hf", 0.8156, 0.4512, 0.8926], ["O", 0.9684, 0.7172, 0.6359], ["O", 0.1415, 0.542, 0.5921], ["O", 0.3895, 0.7551, 0.6537]]}, "structure_after_r2scan": {"lattice_angstrom": [[11.361, 0.0, 0.0], [0.0, 11.361, 0.0], [0.0, 0.0, 31.641]], "sites_fractional": [["Ge", 0.0144, 0.0281, 0.4442], ["Ge", 0.2293, 0.2245, 0.4405], ["Ge", 0.0134, 0.5164, 0.4504], ["Ge", 0.2195, 0.7528, 0.443], ["Ge", 0.5022, 0.0143, 0.4532], ["Ge", 0.7018, 0.2371, 0.4554], ["Ge", 0.513, 0.5107, 0.4467], ["Ge", 0.7151, 0.7358, 0.4485], ["Ge", 0.1206, 0.3778, 0.4041], ["Ge", 0.3732, 0.1155, 0.4018], ["Ge", 0.1138, 0.8866, 0.398], ["Ge", 0.3688, 0.6292, 0.4073], ["Ge", 0.6152, 0.3703, 0.4023], ["Ge", 0.8586, 0.136, 0.4096], ["Ge", 0.6154, 0.8803, 0.4054], ["Ge", 0.8662, 0.6256, 0.4081], ["Ge", 0.9927, 0.2501, 0.3607], ["Ge", 0.2508, 0.998, 0.356], ["Ge", 0.9927, 0.7449, 0.3592], ["Ge", 0.2495, 0.5013, 0.3599], ["Ge", 0.4947, 0.2451, 0.3579], ["Ge", 0.7482, 0.0015, 0.3611], ["Ge", 0.4965, 0.7503, 0.36], ["Ge", 0.749, 0.4973, 0.3602], ["Ge", 0.125, 0.125, 0.3142], ["Ge", 0.375, 0.375, 0.3142], ["Ge", 0.125, 0.625, 0.3142], ["Ge", 0.375, 0.875, 0.3142], ["Ge", 0.625, 0.125, 0.3142], ["Ge", 0.875, 0.375, 0.3142], ["Ge", 0.625, 0.625, 0.3142], ["Ge", 0.875, 0.875, 0.3142], ["Ge", 0.0, 0.0, 0.2693], ["Ge", 0.25, 0.25, 0.2693], ["Ge", 0.0, 0.5, 0.2693], ["Ge", 0.25, 0.75, 0.2693], ["Ge", 0.5, 0.0, 0.2693], ["Ge", 0.75, 0.25, 0.2693], ["Ge", 0.5, 0.5, 0.2693], ["Ge", 0.75, 0.75, 0.2693], ["Ge", 0.125, 0.375, 0.2244], ["Ge", 0.375, 0.125, 0.2244], ["Ge", 0.125, 0.875, 0.2244], ["Ge", 0.375, 0.625, 0.2244], ["Ge", 0.625, 0.375, 0.2244], ["Ge", 0.875, 0.125, 0.2244], ["Ge", 0.625, 0.875, 0.2244], ["Ge", 0.875, 0.625, 0.2244], ["Ge", 0.0, 0.25, 0.1795], ["Ge", 0.25, 0.0, 0.1795], ["Ge", 0.0, 0.75, 0.1795], ["Ge", 0.25, 0.5, 0.1795], ["Ge", 0.5, 0.25, 0.1795], ["Ge", 0.75, 0.0, 0.1795], ["Ge", 0.5, 0.75, 0.1795], ["Ge", 0.75, 0.5, 0.1795], ["Ge", 0.125, 0.125, 0.1346], ["Ge", 0.375, 0.375, 0.1346], ["Ge", 0.125, 0.625, 0.1346], ["Ge", 0.375, 0.875, 0.1346], ["Ge", 0.625, 0.125, 0.1346], ["Ge", 0.875, 0.375, 0.1346], ["Ge", 0.625, 0.625, 0.1346], ["Ge", 0.875, 0.875, 0.1346], ["Ge", 0.9995, 0.9964, 0.0901], ["Ge", 0.2532, 0.2523, 0.0887], ["Ge", 0.0029, 0.4917, 0.088], ["Ge", 0.2517, 0.752, 0.0917], ["Ge", 0.5079, 0.9971, 0.0864], ["Ge", 0.7594, 0.2443, 0.0906], ["Ge", 0.5008, 0.4977, 0.0905], ["Ge", 0.7504, 0.7528, 0.0878], ["Ge", 0.1331, 0.3718, 0.0388], ["Ge", 0.3929, 0.1416, 0.0449], ["Ge", 0.1314, 0.8774, 0.0468], ["Ge", 0.3758, 0.6294, 0.0477], ["Ge", 0.6363, 0.3736, 0.0495], ["Ge", 0.8811, 0.1192, 0.0426], ["Ge", 0.6373, 0.8775, 0.0351], ["Ge", 0.877, 0.6221, 0.046], ["Ge", 0.0388, 0.2074, 0.9977], ["Ge", 0.2626, 0.0109, 0.0088], ["Ge", 0.0238, 0.7306, 0.006], ["Ge", 0.2446, 0.527, 0.9995], ["Ge", 0.5371, 0.2523, 0.998], ["Ge", 0.7421, 0.0364, 0.9897], ["Ge", 0.5207, 0.7167, 0.9989], ["Ge", 0.7392, 0.5055, 0.0023], ["O", 0.5942, 0.0665, 0.8109], ["O", 0.2796, 0.0111, 0.8906], ["O", 0.8371, 0.5751, 0.7263], ["O", 0.519, 0.3441, 0.9536], ["O", 0.2803, 0.5283, 0.5117], ["O", 0.8163, 0.035, 0.7491], ["O", 0.6031, 0.5823, 0.9856], ["Hf", 0.0787, 0.8902, 0.5353], ["O", 0.4613, 0.6632, 0.8231], ["O", 0.5452, 0.4829, 0.6823], ["O", 0.0831, 0.4908, 0.7444], ["O", 0.2844, 0.7697, 0.883], ["Al", 0.6529, 0.7348, 0.5444], ["O", 0.9983, 0.723, 0.5458], ["O", 0.5055, 0.7717, 0.5516], ["O", 0.1822, 0.3245, 0.663], ["Hf", 0.9237, 0.508, 0.7775], ["O", 0.472, 0.3651, 0.5687], ["O", 0.4735, 0.7178, 0.9447], ["O", 0.7915, 0.5858, 0.6441], ["O", 0.7595, 0.7708, 0.5824], ["Hf", 0.3031, 0.9013, 0.6665], ["Hf", 0.3351, 0.3769, 0.5289], ["Hf", 0.7999, 0.4179, 0.6444], ["O", 0.7096, 0.3986, 0.835], ["O", 0.3727, 0.9366, 0.7959], ["Hf", 0.5857, 0.5264, 0.8261], ["O", 0.3182, 0.2667, 0.4831], ["Hf", 0.5791, 0.3758, 0.7364], ["O", 0.2368, 0.7178, 0.8012], ["Hf", 0.0718, 0.332, 0.7144], ["O", 0.001, 0.2074, 0.9444], ["O", 0.0895, 0.9766, 0.7344], ["O", 0.1199, 0.1318, 0.4625], ["O", 0.724, 0.3137, 0.5038], ["O", 0.6234, 0.6123, 0.4594], ["O", 0.639, 0.5337, 0.8914], ["Hf", 0.0927, 0.3952, 0.8682], ["Hf", 0.231, 0.0354, 0.7649], ["Hf", 0.394, 0.8625, 0.918], ["O", 0.7809, 0.4435, 0.9554], ["Al", 0.8847, 0.6712, 0.6831], ["Hf", 0.1394, 0.6175, 0.5275], ["Hf", 0.8637, 0.6429, 0.5833], ["O", 0.0237, 0.9433, 0.5891], ["O", 0.214, 0.2969, 0.5679], ["O", 0.0158, 0.7402, 0.7132], ["O", 0.8068, 0.1033, 0.8364], ["Al", 0.0277, 0.094, 0.6534], ["O", 0.9445, 0.436, 0.8369], ["Hf", 0.3626, 0.3188, 0.8377], ["Hf", 0.89, 0.1198, 0.8933], ["O", 0.0158, 0.495, 0.5054], ["Hf", 0.021, 0.6328, 0.9169], ["O", 0.3715, 0.5135, 0.6306], ["O", 0.354, 0.9645, 0.605], ["O", 0.1866, 0.0659, 0.6524], ["O", 0.2305, 0.4404, 0.8241], ["O", 0.0456, 0.0059, 0.8961], ["Hf", 0.3656, 0.8704, 0.5489], ["Hf", 0.4993, 0.5037, 0.9307], ["Al", 0.0191, 0.8518, 0.6326], ["O", 0.4878, 0.384, 0.7958], ["O", 0.9895, 0.4517, 0.9168], ["O", 0.5314, 0.7242, 0.7208], ["O", 0.9649, 0.1844, 0.6929], ["O", 0.846, 0.8226, 0.7778], ["Hf", 0.3068, 0.1979, 0.6858], ["O", 0.6821, 0.255, 0.7707], ["Hf", 0.161, 0.6631, 0.7432], ["O", 0.7254, 0.7901, 0.499], ["O", 0.928, 0.3264, 0.757], ["O", 0.2453, 0.2867, 0.8893], ["Hf", 0.6724, 0.2258, 0.8369], ["O", 0.3354, 0.5082, 0.9562], ["Hf", 0.2379, 0.6479, 0.6246], ["O", 0.6532, 0.3749, 0.6089], ["O", 0.221, 0.7959, 0.4976], ["Hf", 0.0695, 0.3682, 0.6093], ["Hf", 0.1508, 0.8928, 0.8638], ["Hf", 0.7336, 0.9528, 0.8038], ["O", 0.6096, 0.8296, 0.7839], ["O", 0.8093, 0.032, 0.9406], ["O", 0.6183, 0.5337, 0.7603], ["O", 0.4255, 0.4807, 0.8711], ["O", 0.2178, 0.6043, 0.6846], ["O", 0.1647, 0.8157, 0.6454], ["Hf", 0.4197, 0.6119, 0.6909], ["Hf", 0.7011, 0.7041, 0.7483], ["O", 0.3467, 0.0381, 0.7096], ["Hf", 0.8207, 0.2086, 0.733], ["O", 0.1338, 0.9764, 0.813], ["O", 0.0509, 0.1864, 0.6077], ["O", 0.9529, 0.9596, 0.6649], ["O", 0.7264, 0.3162, 0.6943], ["Hf", 0.634, 0.4148, 0.5433], ["O", 0.3703, 0.2139, 0.6253], ["O", 0.1924, 0.2082, 0.7369], ["O", 0.7946, 0.8743, 0.8544], ["O", 0.9731, 0.4027, 0.6651], ["O", 0.5074, 0.9414, 0.8839], ["O", 0.6184, 0.1291, 0.9805], ["O", 0.2873, 0.8149, 0.7262], ["O", 0.3422, 0.9236, 0.9735], ["O", 0.7807, 0.2613, 0.892], ["O", 0.5022, 0.2175, 0.8617], ["Hf", 0.476, 0.3724, 0.6338], ["O", 0.2154, 0.0077, 0.5433], ["O", 0.9659, 0.7636, 0.957], ["O", 0.7906, 0.7874, 0.7005], ["O", 0.6031, 0.1243, 0.4713], ["O", 0.4503, 0.293, 0.6993], ["O", 0.9018, 0.43, 0.5909], ["O", 0.0343, 0.7635, 0.8715], ["O", 0.4314, 0.958, 0.4975], ["Hf", 0.9343, 0.9009, 0.7268], ["O", 0.112, 0.6428, 0.458], ["Hf", 0.4423, 0.0485, 0.8399], ["O", 0.1245, 0.6205, 0.9806], ["Hf", 0.2922, 0.6071, 0.8453], ["Hf", 0.2299, 0.1228, 0.5915], ["O", 0.5022, 0.4426, 0.4975], ["O", 0.0067, 0.6524, 0.7943], ["O", 0.6993, 0.5754, 0.5492], ["Hf", 0.8821, 0.7339, 0.8363], ["Hf", 0.157, 0.1427, 0.9096], ["O", 0.9796, 0.9521, 0.4905], ["O", 0.8646, 0.6218, 0.8874], ["O", 0.1626, 0.5636, 0.8866], ["O", 0.3508, 0.6012, 0.7482], ["O", 0.1717, 0.1153, 0.9781], ["O", 0.3179, 0.1627, 0.8107], ["O", 0.0366, 0.2198, 0.8693], ["O", 0.2365, 0.7451, 0.5691], ["Hf", 0.4213, 0.7715, 0.7722], ["O", 0.7594, 0.6222, 0.8089], ["Hf", 0.8075, 0.4464, 0.8912], ["O", 0.9597, 0.7105, 0.6331], ["O", 0.1357, 0.5318, 0.5883], ["O", 0.3826, 0.7457, 0.6483]]}, "definitions": "The barrier for holes is the channel's valence edge less the insulator's, and that for electrons is the insulator's conduction edge less the channel's. By our own rule, the glass's valence edge passes over one filled level for every 20 anions, which in oxides usually puts it 0.2 to 0.7 eV under the highest, and with nitrogen can put it further. Its conduction edge passes over up to as many empty levels that are spread over fewer than ten atoms.", "run_times": ["r²SCAN and HSE06 on the channel's crystal in our DFT code (8 atoms): 44 s on 16 vCPUs (Intel Xeon).", "melt, quench and vibrations of the glass with PET-MAD, 6 runs (103 atoms): 2,058 to 2,235 s each on 4 vCPUs (AMD EPYC).", "r²SCAN relaxation of the glass in our DFT code, 6 runs (103 atoms): 117 to 565 s each on 16 vCPUs (AMD EPYC, Intel Xeon).", "levels of the glass in our DFT code, once with HSE06 and twice with dielectric-dependent PBE0, 6 runs (103 atoms): 446 to 1,844 s each on 16 vCPUs (AMD EPYC, Intel Xeon).", "melt and quench of the insulator on the channel with PET-MAD, 10 runs (228 atoms): 587 to 1,546 s each on 16 vCPUs (AMD EPYC, Intel Xeon).", "r²SCAN relaxation of the stack in our DFT code, 10 runs (228 atoms): 401 to 792 s each on 16 vCPUs (AMD EPYC, Intel Xeon)."]}